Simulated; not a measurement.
{"formula": "Sc6RuBi2", "space_group": "P-62m", "property": "plasma frequency and Fermi velocity", "method": {"name": "r²SCAN", "program": "The DFT code and BoltzTraP2 26.3.1", "known_error": "In our tests on 28 metals, its plasma frequencies missed the measured ones by 13% in the median and were mostly too high, most of all in the magnets Fe and FeSn, at 1.7 and 2.6 times the measured."}, "notes": ["BoltzTraP2 interpolated the bands from 225 irreducible k-points. The sums over the Fermi surface are at 300 K, without spin–orbit coupling, averaged over magnetic domains. The plasma frequency is Drude's, unscreened. All electrons are taken to have one mean free path λ, which isn't calculated. Correlations that make electrons heavier are left out.", "These are the figures of the magnetic order that is given, and can change much with that order."], "caution": "The crystal's structure or ground state is in some doubt; see the notes after the results.", "structure": {"cell": {"a": 7.77, "c": 3.992}, "sites": [["Sc", "3f", 0.3858, 0, 0], ["Sc", "3g", 0.7682, 0, 0.5], ["Ru", "1a", 0, 0, 0], ["Bi", "2d", "1/3", "2/3", 0.5]], "relaxed_in": "r²SCAN", "starting_structure": "a calculated one from the Open Quantum Materials Database"}, "values": {"plasma_frequency_eV": 1.67, "rms_fermi_velocity_1e5_m_per_s": 1.88, "resistivity_times_mean_free_path_1e-16_ohm_m2": 36.6, "lowest_plasma_frequency_eV": 1.57, "highest_plasma_frequency_eV": 1.88, "resistivity_times_mean_free_path_along_best_axis_1e-16_ohm_m2": 29.0, "resistivity_times_mean_free_path_along_worst_axis_1e-16_ohm_m2": 42.2, "spin_polarisation_of_current_percent": 29}, "ground_state": {"method": "r²SCAN", "program": "dft", "energy_above_hull_meV_per_atom": 3, "magnetic_order": "ferrimagnetic", "kind_of_order_is_decided_in_this_method": false}, "notes_on_the_results": {"notes": ["The plasma frequency is 1.57 eV in the ab plane and 1.88 along c, with a root mean square of 1.67.", "The resistivity times λ is 42.2 × 10⁻¹⁶ Ω m² in the ab plane and 29.0 along c, with a harmonic mean of 36.6.", "The mean plasma frequency is 1.34 eV for the majority spin and 1.00 eV for the minority spin, which add in squares. In these sums the two spins have 0.46 and 0.24 states per eV and atom, with root-mean-square velocities of 1.86 and 1.93 × 10⁵ m/s. With one relaxation time, the current's spin polarisation is 29%, in favour of the majority spin.", "The remaining notes are on the crystal's structure and ground state.", "The magnetic order is undecided, since the lowest states are too close to rank with confidence. DFT often gives a metal weak moments that the real one lacks, so this one's may not be real."]}, "run_times": {"this_property": ["r²SCAN single point with band energies, 3 runs (9 atoms, 624 k-points, spin-polarised): from 76 s (bands at 91 k-points) to 99 s (bands at 225 k-points) on 16 vCPUs (AMD EPYC), summing to 4.5 min.", "BoltzTraP2, band interpolation and Boltzmann transport, 2 runs (9 atoms, 15 bands): 5 s (91 irreducible k-points) and 7 s (225 irreducible k-points) on 4 vCPUs (AMD EPYC).", "Together these used 73 vCPU-minutes."]}}